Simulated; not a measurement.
{"formula": "Zn7Mo6O24", "space_group": "P-1", "property": "refractive index and optical absorption", "method": {"name": "r²SCAN+U by independent particles, moved to HSE06's gap, without excitons, local fields, phonons or spin–orbit coupling", "program": "dft", "known_error": "We have no test on magnets, and in our tests on 54 other crystals with direct gaps over 1.2 eV, it missed the refractive index measured below the gap by 3% on average."}, "notes": ["Those differ slightly, which adds to the error of any difference between the runs, and can by itself fail a check.", "In a magnet one shift for all transitions is crude, and those within an ion's own shell, which colour many such crystals, are missing.", "The onsets share the error of HSE06's gap. In our one test on a magnet of a 4d or 5d metal HSE06's gap was about 2 eV wider than the measured one, and in 44 magnetic insulators of 3d metals it missed by 0.7 eV on average.", "Coordinates of k are in the reciprocal axes of the conventional cell.", "The remaining notes are on the crystal's structure and ground state.", "The gap in r²SCAN+U may be too narrow, but a U on Mo or W can also open a gap in a crystal that is really a metal.", "r²SCAN+U can choose the wrong magnetic order, or give one to a crystal that really has none.", "A U can give moments to a compound with one d electron that really has none, as it does the metal SrVO₃, and VO₂, whose ions really pair."], "caution": "Some of these results are doubtful; see the notes after them.", "values": {"refractive_index_at_long_wavelengths": 2.09, "electronic_permittivity": 4.37, "refractive_index_at_589_nm": 2.09, "refractive_index_at_589_nm_by_polarisation": {"at 31° from b": 2.06, "at 36° from a": 2.1, "at 26° from c": 2.12}, "birefringence_at_long_wavelengths": 0.058, "birefringence_at_589_nm": 0.063, "abbe_number": null, "onset_of_direct_absorption_at_1_per_μm_eV": 1.79, "onset_above_band_gap_eV": 0.06, "onset_of_direct_absorption_at_10_per_μm_eV": 4.44, "direct_absorption_at_589_nm_per_μm": 1.6, "efficiency_of_an_ideal_solar_cell_0.5_μm_thick_by_direct_absorption_percent": 17.0}, "structure": {"cell": {"a": 6.99, "b": 8.171, "c": 9.907, "alpha": 103.95, "beta": 105.17, "gamma": 100.94}, "sites": [["Zn", "1a", 0, 0, 0], ["Zn", "2i", 0.0424, 0.6966, 0.5091], ["Zn", "2i", 0.2673, 0.7769, 0.2766], ["Zn", "2i", 0.3854, 0.4517, 0.1057], ["Mo", "2i", 0.0971, 0.5935, 0.8418], ["Mo", "2i", 0.227, 0.149, 0.7726], ["Mo", "2i", 0.4088, 0.226, 0.3849], ["O", "2i", 0.0182, 0.2213, 0.6783], ["O", "2i", 0.0599, 0.55, 0.6454], ["O", "2i", 0.1121, 0.8086, 0.9502], ["O", "2i", 0.1477, 0.536, 0.1484], ["O", "2i", 0.1767, 0.9269, 0.6841], ["O", "2i", 0.229, 0.1772, 0.9578], ["O", "2i", 0.2408, 0.2795, 0.4792], ["O", "2i", 0.2862, 0.0113, 0.2588], ["O", "2i", 0.3312, 0.5233, 0.9155], ["O", "2i", 0.3502, 0.7613, 0.4839], ["O", "2i", 0.4459, 0.3688, 0.2825], ["O", "2i", 0.4703, 0.253, 0.7673]], "relaxed_in": "r²SCAN+U (U = 2.7 eV on Mo)", "starting_structure": "a calculated one from the Materials Project"}, "ground_state": {"method": "r²SCAN+U", "program": "dft", "energy_above_hull_meV_per_atom": 65, "magnetic_order": "antiferromagnetic"}, "notes_on_the_results": {"notes": ["Every transition is moved up by 0.41 eV, which makes the least direct gap 1.77 eV, as in HSE06. The band gap in HSE06 is 1.73 eV, and without phonons nothing is absorbed between the two.", "The transition across r²SCAN+U's least direct gap, at the zone-boundary point k = (0, 0.5, 0), is weak: its Kane energy 2|p|²/m is 0.05 eV, as a mean over polarisations. No transition at that point up to 3.0 eV higher has a mean Kane energy of 1 eV.", "The polarisations' onsets lie close together: their spread, from where one reaches 1 per μm to where all do, is 0.06 eV.", "Up to 9 eV, the mean ε₂, smoothed, has peaks of 0.56 at 1.9 eV, 0.32 at 3.2 eV, 5.0 at 5.7 eV and 6.0 at 7.6 eV.", "Light of 589 nm lies above the direct gap, so the index there is the real part of a complex one, which we haven't tested and which can change fast with the wavelength. The mean index doesn't rise from 656 nm to 486, where it is 2.17 and 2.16, so it has no Abbe number.", "Sunlight (AM1.5G) offers 21.8 mA/cm² above the band gap of 1.73 eV, of which a film 500 nm thick on a mirror, with no reflection at its front, absorbs 13.0. With only the radiative loss of a perfect absorber with that gap, a film's efficiency would be 17.0%.", "HSE06 can hold up moments and open a false gap in a compound of a 4d or 5d metal that is really a metal, as many ruthenates and molybdates are."]}, "run_times": {"this_property": ["HSE06 single point with band energies (37 atoms, 18 k-points, bands at 6 k-points, spin-polarised): 1.9 min on 32 vCPUs (AMD EPYC).", "PBEsol+U single point, 2 runs (37 atoms, 6 k-points, spin-polarised): 15 to 17 s each on 4 vCPUs (AMD EPYC).", "PBEsol+U search for the lowest filling of the orbitals (37 atoms, 6 k-points, spin-polarised, light settings): 1.7 min on 4 vCPUs (Intel Xeon 6975P-C).", "HSE06 single point with band energies (37 atoms, 18 k-points, bands at 6 k-points, spin-polarised): 8.9 min on 32 vCPUs (AMD EPYC).", "r²SCAN+U single point with independent-particle optics, 2 runs (37 atoms, 84 k-points, spin-polarised): 4.0 min (1 k-point for the optics, 77 empty bands) and 56 min (140 empty bands) on 16 vCPUs (AMD EPYC).", "Together these used 22 vCPU-hours."]}}